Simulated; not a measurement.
{"formula": "BaCaZr2O6", "space_group": "Imm2", "property": "elastic stiffness", "method": {"name": "r²SCAN, from the stresses under small strains with the atoms relaxed, at 0 K", "program": "dft", "known_error": "In our tests of r²SCAN on semiconductors and insulators without moments, the bulk modulus was typically 6% from the measured one (167 crystals), and the shear modulus 4%, mostly too high (57)."}, "notes": ["The remaining notes are on the crystal's structure and ground state.", "The gap in r²SCAN is typically 20 to 30% too narrow, by our tests."], "caution": "Some of these results are doubtful; see the notes after them.", "structure": {"cell": {"a": 5.873, "b": 8.176, "c": 5.823}, "sites": [["Ba", "2a", 0, 0, 0], ["Ca", "2b", 0, 0.5, 0.0279], ["Zr", "4d", 0, 0.2506, 0.5037], ["O", "2a", 0, 0, 0.4438], ["O", "2b", 0, 0.5, 0.6095], ["O", "8e", 0.2332, 0.2955, 0.2328]], "relaxed_in": "r²SCAN", "starting_structure": "a calculated one from the Materials Project"}, "values": {"bulk_modulus_GPa": null, "shear_modulus_GPa": null, "young_modulus_GPa": null, "poisson_ratio": null, "elastically_stable": null, "elastic_constants_GPa": null, "density_g_per_cm3": 5.42}, "ground_state": {"method": "r²SCAN", "program": "dft", "energy_above_hull_meV_per_atom": 44, "magnetic_order": "none"}, "notes_on_the_results": {"notes": ["A strain of about 1% moves atoms by up to 0.27 Å, too far for the stresses to be taken as linear in it, so there are no reliable elastic constants. The crystal is very soft along that motion, or unstable. Atoms of the site O1, counting that element's sites in the structure's order, move furthest, one of them roughly along a, under the strain ε₂ = −1%, ε₅ = +1.5% (x along a and y in the plane of a and b).", "A linear fit to the stresses all the same gives, in GPa, C₁₁ = 279, C₁₂ = 80.1, C₁₃ = 117, C₂₂ = 269, C₂₃ = 89.8, C₃₃ = 294, C₄₄ = 85.9, C₅₅ = 27.6, C₆₆ = 84.2 (atoms relaxed under strains of about 1%, x along a and y in the plane of a and b). Hill's mean of those gives a bulk modulus of 157 GPa and a shear modulus of 69.0 GPa. These numbers may be far off, and don't count as results.", "The remaining notes are on the crystal's structure and ground state.", "Learned potentials relaxed some other structures of this formula and put them higher, and DFT didn't calculate them, so one may still be lower."]}, "run_times": {"this_property": ["r²SCAN relaxation in a fixed cell for the elastic constants, 6 runs (10 atoms, 5×5×5 k-mesh): from 18 s (5 steps) to 62 s (7 steps) on 4 vCPUs, summing to 3.3 min."]}}